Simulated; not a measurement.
{"material": "Pd(001) on MgF₂(100) (rutile structure)", "family": "metal films on oxides and halides", "design": {"metal": "Pd(001)", "substrate": "MgF2(100)"}, "interface": "Pd(001) on MgF₂(100) (rutile structure)", "metal_structure": "fcc", "model": "A clean film on a clean face, at 0 K. It is strained to a common cell with at least six of its atoms to a layer, and never to a smaller one or a multiple of that, even where the two lattices match, so it usually meets the face at many different sites. The work of adhesion is the work to part them, or twice the metal's surface energy if that is less. The contact angle follows from it by the Young–Dupré equation.", "method": "r²SCAN+rVV10 with PAW at 450 eV, in the DFT code. The learned potential PET-MAD searched for the face's reconstruction and the film's placing, and DFT relaxed the lowest that it found, with the ceramic's lower half held and the film's outer layers rigid. There is no dipole correction. Each material's crystal and surface energy, and an insulator's band edges, were calculated once beforehand, and aren't among this design's timed runs.", "check_against_measurements": {"summary": "The work of adhesion was compared with published wetting, mostly read at second hand (Harding 1970, Ogino 1973, Li 1992, Gladkikh 2015, and others). Nearly all is of liquid drops, whose works were divided by 0.78, the median ratio of the liquids' measured tensions to the calculated surface energies. On 46 pairs, changes were 0.73 J/m² off, against 0.84 for predicting none, but changes of substrate alone were no better than predicting none, and Fe, Co and Ni on silica came out about 1 J/m² too low. So the least change is supported only for a change of metal. A single contact angle, fitted to all pairs, does better, at 0.60. Pairs that reacted in the laboratory were left out, though some are allowed here, such as Ti on MgO. The angle was not scored, and the height and the barrier are unchecked. Three pairs that were found later, on Y₂O₃ and BaTiO₃, were missed by 0.4 to 0.6 J/m², and leave those figures nearly as they are. Only 16 of the listed crystals were compared, so the rest are unchecked, as are films of Sb, Bi and compounds.", "properties": {"work of adhesion": {"bar": "missed, with an error in a change of 0.73 J/m² where at most 0.45 was allowed, and 73% of signs right where 80% were needed", "least_change_taken_as_resolved": "0.8 J/m²"}}, "failed": {"a work of adhesion's change between two substrates": "an error in a change of 0.68 J/m², against a bar of 0.45 and 0.60 for predicting no change"}}, "work_of_adhesion_J_per_m2": 0.44, "work_to_part_J_per_m2": 0.44, "work_to_part_before_sides_relax_J_per_m2": 0.48, "work_to_part_by_PET_MAD_J_per_m2": 0.18, "given_back_as_sides_relax_J_per_m2": {"film": 0.0, "ceramic": 0.04}, "contact_angle_degrees": 142, "metal_surface_energy_J_per_m2": 2.1, "ceramic_surface_energy_mean_of_both_faces_J_per_m2": 1.01, "first_layer_above_highest_ceramic_atom_angstrom": 2.36, "first_layer_to_nearest_ceramic_atom": {"Pd–F": {"least_angstrom": 2.45, "mean_angstrom": 2.85, "film_atoms": 11, "film_atoms_near_the_least": 6, "near_means_within_angstrom": 0.35}, "Pd–Mg": {"least_angstrom": 3.31, "mean_angstrom": 3.6, "film_atoms": 11, "film_atoms_near_the_least": 6, "near_means_within_angstrom": 0.35}}, "in_the_top_angstrom_of_a_cell_of_the_bare_face": "1 F and 1 Mg", "area_angstrom2": 83.9, "film_principal_strains": [0.032, -0.0236], "angle_as_laid_between_film_shortest_in_plane_bond_and_face_shortest_repeat_degrees": 26.8, "k_mesh": [4, 2, 1], "electron_barrier_with_HSE06_edges_eV": 3.13, "ceramic_HSE06_gap_on_its_mesh_eV": 9.54, "barrier_range_over_the_middle_atoms_eV": 0.09, "barrier_definition": "The bulk's HSE06 conduction edge, lined up on the electrostatic potential at the slab's middle atoms, less the slab's r²SCAN+rVV10 Fermi level. The range is the span of those atoms' line-ups. That span is between single sites of a thin, relaxed slab, and isn't the mean's error. In 173 test designs the innermost atoms alone moved the mean by at most about 0.25 eV.", "bulk_HSE06_and_r2SCAN_edges_seconds_on_16_CPUs": 7, "structure_relaxed_by_PET_MAD": {"cell_angstrom": [[0.0, -6.076, 0.0], [13.813, -3.038, 0.0], [0.0, 0.0, 28.057]], "elements": ["F", "F", "F", "F", "F", "F", "Mg", "Mg", "Mg", "Mg", "Mg", "Mg", "F", "F", "F", "F", "F", "F", "F", "F", "F", "F", "F", "F", "Mg", "Mg", "Mg", "Mg", "Mg", "Mg", "F", "F", "F", "F", "F", "F", "F", "F", "F", "F", "F", "F", "Mg", "Mg", "Mg", "Mg", "Mg", "Mg", "F", "F", "F", "F", "F", "F", "F", "F", "F", "F", "F", "F", "Mg", "Mg", "Mg", "Mg", "Mg", "Mg", "F", "F", "F", "F", "F", "F", "Pd", "Pd", "Pd", "Pd", "Pd", "Pd", "Pd", "Pd", "Pd", "Pd", "Pd", "Pd", "Pd", "Pd", "Pd", "Pd", "Pd", "Pd", "Pd", "Pd", "Pd", "Pd", "Pd", "Pd", "Pd", "Pd", "Pd", "Pd", "Pd", "Pd", "Pd", "Pd", "Pd", "Pd", "Pd", "Pd", "Pd", "Pd", "Pd", "Pd", "Pd", "Pd", "Pd", "Pd"], "positions_angstrom": [[6.231, -6.079, 5.5], [1.627, -6.079, 5.5], [6.231, -3.041, 5.5], [1.627, -3.041, 5.5], [10.836, -6.079, 5.5], [10.836, -3.041, 5.5], [6.842, -4.56, 6.459], [2.238, -4.56, 6.459], [6.842, -1.522, 6.459], [2.238, -1.522, 6.459], [11.446, -4.56, 6.459], [11.446, -7.598, 6.459], [7.91, -6.078, 7.314], [3.306, -6.078, 7.314], [7.91, -3.04, 7.314], [3.306, -3.04, 7.314], [12.515, -6.078, 7.314], [12.515, -3.04, 7.314], [5.547, -4.559, 7.907], [0.943, -4.559, 7.907], [5.547, -1.52, 7.907], [0.943, -1.52, 7.907], [10.152, -4.559, 7.907], [10.152, -7.597, 7.907], [9.21, -6.077, 8.783], [4.606, -6.077, 8.783], [9.21, -3.039, 8.783], [4.606, -3.039, 8.783], [0.001, -3.039, 8.783], [0.001, -0.001, 8.783], [8.3, -4.557, 9.692], [3.696, -4.557, 9.692], [8.3, -7.596, 9.692], [3.696, -1.519, 9.692], [12.904, -4.557, 9.692], [12.904, -7.596, 9.692], [5.97, -6.079, 10.239], [1.365, -6.079, 10.248], [5.969, -3.04, 10.244], [1.366, -3.042, 10.245], [10.572, -6.071, 10.245], [10.573, -3.035, 10.242], [6.921, -4.558, 11.095], [2.318, -4.562, 11.101], [6.921, -1.519, 11.096], [2.318, -1.524, 11.099], [11.521, -4.552, 11.098], [11.521, -7.59, 11.098], [7.886, -6.075, 11.956], [3.277, -6.084, 11.975], [7.883, -3.036, 11.967], [3.282, -3.045, 11.965], [12.488, -6.07, 11.966], [12.489, -3.034, 11.956], [5.652, -4.58, 12.624], [1.046, -4.553, 12.64], [5.652, -1.533, 12.63], [1.043, -1.52, 12.629], [10.257, -4.536, 12.643], [10.254, -7.579, 12.633], [9.168, -6.049, 13.406], [4.568, -6.104, 13.423], [9.164, -3.013, 13.427], [4.584, -3.064, 13.4], [13.771, -6.073, 13.419], [13.776, -3.034, 13.398], [8.42, -4.536, 14.337], [3.861, -4.577, 14.348], [8.442, -7.559, 14.344], [3.846, -1.559, 14.345], [13.048, -4.548, 14.34], [13.019, -7.601, 14.323], [3.565, -8.498, 16.726], [2.321, -5.977, 16.738], [1.065, -9.59, 16.74], [7.343, -9.844, 16.699], [6.081, -7.385, 16.725], [4.866, -10.989, 16.713], [11.103, -11.25, 16.726], [9.876, -8.788, 16.732], [8.611, -12.37, 16.735], [13.649, -10.133, 16.715], [12.353, -13.727, 16.696], [2.959, -10.272, 18.668], [1.692, -7.79, 18.667], [0.438, -5.318, 18.667], [6.712, -11.66, 18.655], [5.473, -9.18, 18.662], [4.21, -6.694, 18.669], [10.496, -13.05, 18.664], [9.228, -10.573, 18.664], [7.975, -8.079, 18.666], [12.995, -11.943, 18.668], [11.743, -9.452, 18.662], [3.579, -8.489, 20.611], [2.323, -6.003, 20.611], [1.067, -9.594, 20.611], [7.346, -9.87, 20.611], [6.09, -7.384, 20.611], [4.835, -10.975, 20.611], [11.113, -11.251, 20.611], [9.857, -8.765, 20.611], [8.602, -12.356, 20.611], [13.624, -10.146, 20.611], [12.369, -13.737, 20.611], [2.951, -10.284, 22.557], [1.695, -7.798, 22.557], [0.44, -5.313, 22.557], [6.718, -11.665, 22.557], [5.462, -9.18, 22.557], [4.207, -6.694, 22.557], [10.485, -13.046, 22.557], [9.23, -10.56, 22.557], [7.974, -8.075, 22.557], [12.997, -11.942, 22.557], [11.741, -9.456, 22.557]]}, "structure_relaxed_by_DFT": {"cell_angstrom": [[0.0, -6.076, 0.0], [13.813, -3.038, 0.0], [0.0, 0.0, 28.057]], "elements": ["F", "F", "F", "F", "F", "F", "Mg", "Mg", "Mg", "Mg", "Mg", "Mg", "F", "F", "F", "F", "F", "F", "F", "F", "F", "F", "F", "F", "Mg", "Mg", "Mg", "Mg", "Mg", "Mg", "F", "F", "F", "F", "F", "F", "F", "F", "F", "F", "F", "F", "Mg", "Mg", "Mg", "Mg", "Mg", "Mg", "F", "F", "F", "F", "F", "F", "F", "F", "F", "F", "F", "F", "Mg", "Mg", "Mg", "Mg", "Mg", "Mg", "F", "F", "F", "F", "F", "F", "Pd", "Pd", "Pd", "Pd", "Pd", "Pd", "Pd", "Pd", "Pd", "Pd", "Pd", "Pd", "Pd", "Pd", "Pd", "Pd", "Pd", "Pd", "Pd", "Pd", "Pd", "Pd", "Pd", "Pd", "Pd", "Pd", "Pd", "Pd", "Pd", "Pd", "Pd", "Pd", "Pd", "Pd", "Pd", "Pd", "Pd", "Pd", "Pd", "Pd", "Pd", "Pd", "Pd", "Pd"], "positions_angstrom": [[6.231, -6.079, 5.5], [1.627, -6.079, 5.5], [6.231, -3.041, 5.5], [1.627, -3.041, 5.5], [10.836, -6.079, 5.5], [10.836, -3.041, 5.5], [6.842, -4.56, 6.459], [2.238, -4.56, 6.459], [6.842, -1.522, 6.459], [2.238, -1.522, 6.459], [11.446, -4.56, 6.459], [11.446, -7.598, 6.459], [7.91, -6.078, 7.314], [3.306, -6.078, 7.314], [7.91, -3.04, 7.314], [3.306, -3.04, 7.314], [12.515, -6.078, 7.314], [12.515, -3.04, 7.314], [5.547, -4.559, 7.907], [0.943, -4.559, 7.907], [5.547, -1.52, 7.907], [0.943, -1.52, 7.907], [10.152, -4.559, 7.907], [10.152, -7.597, 7.907], [9.21, -6.077, 8.783], [4.606, -6.077, 8.783], [9.21, -3.039, 8.783], [4.606, -3.039, 8.783], [0.001, -3.039, 8.783], [0.001, -0.001, 8.783], [8.3, -4.557, 9.692], [3.696, -4.557, 9.692], [8.3, -7.596, 9.692], [3.696, -1.519, 9.692], [12.904, -4.557, 9.692], [12.904, -7.596, 9.692], [5.98, -6.078, 10.225], [1.375, -6.08, 10.234], [5.979, -3.039, 10.228], [1.375, -3.042, 10.232], [10.582, -6.072, 10.233], [10.582, -3.034, 10.23], [6.928, -4.556, 11.113], [2.318, -4.563, 11.119], [6.927, -1.519, 11.112], [2.319, -1.524, 11.119], [11.523, -4.552, 11.12], [11.525, -7.59, 11.122], [7.897, -6.075, 11.938], [3.286, -6.083, 11.962], [7.894, -3.033, 11.95], [3.289, -3.047, 11.951], [12.499, -6.068, 11.956], [12.501, -3.035, 11.944], [5.645, -4.577, 12.613], [1.042, -4.554, 12.64], [5.646, -1.534, 12.621], [1.041, -1.52, 12.634], [10.246, -4.537, 12.64], [10.246, -7.58, 12.635], [9.161, -6.05, 13.422], [4.575, -6.104, 13.434], [9.156, -3.014, 13.45], [4.58, -3.064, 13.41], [13.772, -6.072, 13.443], [13.774, -3.034, 13.418], [8.335, -4.539, 14.273], [3.822, -4.578, 14.307], [8.369, -7.557, 14.291], [3.791, -1.558, 14.291], [12.981, -4.544, 14.29], [12.951, -7.599, 14.265], [3.561, -8.493, 16.661], [2.302, -5.98, 16.668], [1.065, -9.592, 16.675], [7.336, -9.854, 16.642], [6.084, -7.386, 16.667], [4.859, -10.994, 16.661], [11.094, -11.251, 16.661], [9.871, -8.791, 16.681], [8.611, -12.372, 16.675], [13.649, -10.149, 16.659], [12.342, -13.733, 16.638], [2.955, -10.275, 18.586], [1.69, -7.792, 18.59], [0.431, -5.319, 18.586], [6.712, -11.662, 18.584], [5.465, -9.183, 18.585], [4.204, -6.696, 18.588], [10.492, -13.052, 18.588], [9.224, -10.575, 18.586], [7.971, -8.083, 18.589], [12.992, -11.948, 18.586], [11.744, -9.456, 18.587], [3.578, -8.492, 20.508], [2.322, -6.006, 20.508], [1.066, -9.596, 20.508], [7.345, -9.873, 20.508], [6.089, -7.387, 20.508], [4.833, -10.978, 20.508], [11.112, -11.254, 20.508], [9.856, -8.768, 20.508], [8.6, -12.358, 20.508], [13.623, -10.149, 20.508], [12.368, -13.74, 20.508], [2.95, -10.287, 22.454], [1.694, -7.801, 22.454], [0.438, -5.315, 22.454], [6.717, -11.668, 22.454], [5.461, -9.182, 22.454], [4.206, -6.696, 22.454], [10.484, -13.049, 22.454], [9.228, -10.563, 22.454], [7.973, -8.077, 22.454], [12.996, -11.944, 22.454], [11.74, -9.458, 22.454]]}, "run_times": ["search of a film's placings with PET-MAD (116 atoms): 42 s on 16 vCPUs (AMD EPYC).", "r²SCAN+rVV10 relaxation of a slab, 5 runs (44 to 116 atoms): 29 to 239 s each on 16 vCPUs (AMD EPYC, Intel Xeon).", "r²SCAN+rVV10 levels of a slab (116 atoms): 61 s on 16 vCPUs (AMD EPYC)."]}